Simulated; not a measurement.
{"property": "adsorption energy beyond DFT", "adsorbate": "H2O", "adsorbate_name": "water", "adsorbate_formula": "H2O", "surface": "bare Cu(100)", "series": ["Adsorption of the hydrides of C, N, O and F on bare Cu(100), changing the element", "Adsorption of water and the alcohols, ROH, on bare Cu(100), changing the group R", "Adsorption of OHx on bare Cu(100), changing the number of H", "Adsorption of oxidants on bare Cu(100), changing the oxidant", "Adsorption of H2O on bare Cu, changing the face"], "definition": "The energy of the slab with one adsorbate, less those of the relaxed clean slab and the free adsorbate, so that a negative one means binding. It has no zero-point, thermal or spin–orbit term.", "slab": "The slab was cut from the bulk crystal, with 4 atomic layers. The lowest 2 are held at the bulk's places. Its cell has 64 Cu, and one adsorbate on one side, which is 0.99 per nm².", "structures": "A value beyond DFT is from single points on r²SCAN+rVV10's lattice and structures, and not at its own minimum. The structure with the adsorbate is the lowest found in which it stays whole, from poses that learned potentials proposed. Its O is bonded to 1 Cu of the surface.", "methods": {"RPA": "Exact exchange and the RPA's correlation on PBEsol's orbitals, with PAW, cutoffs of 570 eV for the orbitals and 200 eV for the response, and the DFT code's own corrections for that cutoff and for the mesh. It takes the whole slab, without spin, in a cell 20 Å high, with a shifted 2×2 mesh, and the free adsorbate in a box. The slab has Fermi–Dirac smearing of 0.1 eV.", "the functionals": "Plane-wave PAW DFT, with a dipole correction and Gaussian smearing of 0.2 eV, extrapolated to none. r²SCAN+rVV10 relaxed the slabs at a cutoff of 570 eV with a shifted 2×2 mesh, and their energies are single points with a shifted 4×4 mesh. rev-vdW-DF2, vdW-DF2 and RPBE each relaxed the lowest structure and its references again, with no search of its own (so a looser form may be lower in it) and with the slab scaled to its own lattice, at 510 eV (570 for vdW-DF2). The free adsorbate is in a box, at Γ with 0.01 eV of smearing. The DFT code's cutoffs are the middle of a smooth edge, and its single points have its search for lower electronic states. The slab's runs have no spin."}, "known_errors": {"beyond DFT": "Against 16 measured energies of NH₃ and small organic molecules on Cu, Ag, Au and Pt, RPA erred by 0.12 eV (18%) on average, and missed our marks for changes between like cases; r²SCAN+rVV10 erred by 0.22 eV (31%) in the same cases. In tests of convergence alone, a finer mesh or a higher response cutoff moved the RPA by 0.01 eV (1%) on average.", "the functionals": "Against 16 measured energies of NH₃ and small organic molecules on Cu, Ag, Au and Pt, r²SCAN+rVV10 failed our check. It missed them by 0.22 eV on average (31% of their mean), always binding too strongly, and changes between like cases by 0.22 eV (42%). The other methods' errors in the energies were 11% in rev-vdW-DF2, 34% in vdW-DF2 and 55% in RPBE (4 cases). Against the RPA on its own structures, on Cu, Ru, Mo and TiN, r²SCAN+rVV10 bound molecules more strongly by 0.42 eV on average (44%, in 38 cases), and atoms and radicals by 0.45 eV (12%, in 17). rev-vdW-DF2 did so by 21% and 13%. In 70 random cases, two searches that were at least as thorough as this one differed by over 0.05 eV in five (by up to 1.2 eV, or about 50%), and in a sixth only one of them found a minimum with the molecule whole. So a lower structure is missed in a few per cent or more. In 25 cases, 1.3 to 2 times the area moved the energy by 0.02 eV on average (1%), and 0.19 at most. On ten metallic faces two more held layers moved CO's and O's energies by 0.06 eV on average (2%), and by 0.13 at most."}, "adsorption_energy_eV": {"RPA": -0.24, "r²SCAN+rVV10": -0.5, "rev-vdW-DF2": -0.36, "vdW-DF2": -0.27, "RPBE": -0.07}, "agreement": "All the methods agree on the sign.", "structure": {"about": "In Å, from the slab's nearest atom, with z along the outward normal.", "cell_ang": [[10.07, 0.0, 0.0], [0.0, 10.07, 0.0], [0.0, 0.0, 22.0]], "adsorbate": ["O 0.02 0.25 2.16", "H -0.73 0.84 2.37", "H 0.81 0.78 2.35"], "nearest_atoms_of_the_slab": ["Cu 0.00 0.00 0.00", "Cu 0.00 2.56 -0.12", "Cu 2.55 0.01 -0.11", "Cu -2.55 0.01 -0.11", "Cu 2.52 2.53 -0.10", "Cu -2.52 2.53 -0.10", "Cu 0.00 -2.54 -0.10", "Cu 1.25 1.26 -1.82", "Cu -1.25 1.26 -1.82", "Cu 2.52 -2.51 -0.10"]}, "run_times": ["the RPA on PBEsol's orbitals, in the DFT code, 2 runs (64 to 67 atoms): 127 to 140 s each on one H100.", "the RPA on PBEsol's orbitals, for the free adsorbate, in the DFT code (3 atoms): 14 s on one H200."]}